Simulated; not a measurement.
{"formula": "ScMgPt5Si2", "space_group": "P4/mmm", "property": "orbital make-up of the electronic states", "method": {"name": "r²SCAN, with Löwdin's projections of the states", "program": "our DFT code", "known_error": "In our tests on 61 crystals, our DFT code and VASP agreed within 0.05 eV on a centre and 1 point on a share nine times in ten, but another choice of orbitals often changes a share by 10 to 60% of itself, and typically moves a centre by 0.1 eV, or by 0.3 for an early metal's d and 0.7 for a metal's p."}, "notes": ["Our DFT code projects the states on free atoms' orbitals, made orthogonal by Löwdin's method, and our own script averages over energy, so counts and shares are approximate.", "A shell's centre is the mean energy of the middle 80% of its filled states, over all its element's atoms, and its marks are the means around their 10% and 90% points. Its count includes its share of the bonds, so a formally empty shell has one too.", "Energies are from the Fermi level, and states are counted down to −12 eV, or −17 for Sc 3d and Si 3p. A shell may have gaps between its marks, so its centre is a mean and needn't be a level. Weight in a distant band can pull a mark far out, and the centre too.", "Densities of states are of both spins, and are converged to about 5%, except beside narrow peaks and in dips. Those at the Fermi level are averaged over about 0.1 eV, so beside a steep edge they take in its tail.", "The rest of the states lies in shells that aren't named, such as most elements' outer s, or in no orbital, as between the atoms. Most metals' empty p shells aren't projected on, so their neighbours' counts and shares take in part of that weight.", "The d shell of Sc is wide enough to take in part of the neighbours' states, so its weight in the filled states and at the Fermi level can be too high.", "These states are calculated without spin–orbit coupling, which would split Pt 5d."], "values": {"filled_shells": {"Sc 3d": {"electrons_per_atom": 1.7, "centre_eV": -2.86, "lower_mark_eV": -7.1, "upper_mark_eV": -0.2}, "Pt 5d": {"electrons_per_atom": 9.1, "centre_eV": -3.76, "lower_mark_eV": -6.1, "upper_mark_eV": -1.5}, "Si 3p": {"electrons_per_atom": 3.0, "centre_eV": -4.75, "lower_mark_eV": -8.0, "upper_mark_eV": -1.0}}, "states_at_the_fermi_level_per_eV_per_atom": 0.42, "mean_states_per_eV_per_atom_in_ranges_from_the_fermi_level": {"−1.5 to 0 eV": 0.48, "−0.3 to 0 eV": 0.44, "0 to 0.3 eV": 0.39, "0 to 1.5 eV": 0.42}, "shares_at_the_fermi_level_percent": {"Pt 5d": 47, "Sc 3d": 23, "Si 3p": 18, "the rest": 13}, "states_at_the_fermi_level_per_eV_per_atom_of_its_element": {"Sc 3d": 0.86, "Pt 5d": 0.35, "Si 3p": 0.35}}, "structure": {"cell": {"a": 4.015, "c": 8.793}, "sites": [["Sc", "1a", 0, 0, 0], ["Mg", "1b", 0, 0, 0.5], ["Pt", "1d", 0.5, 0.5, 0.5], ["Pt", "4i", 0, 0.5, 0.2696], ["Si", "2h", 0.5, 0.5, 0.1297]], "relaxed_in": "r²SCAN", "starting_structure": "a calculated one from the Alexandria database"}, "ground_state": {"method": "r²SCAN", "program": "our DFT code", "energy_above_hull_meV_per_atom": 76, "magnetic_order": "none"}, "notes_on_the_results": {"notes": ["Within 1.5 eV of the Fermi level the density of states, per eV and atom and averaged over about 0.1 eV, is highest (0.65) at −0.90 eV. Within 1.5 eV of the Fermi level it is lowest (0.25) at +0.45 eV."]}, "run_times": {"this_property": ["Our DFT code, r²SCAN single point with density of states (9 atoms, 324 k-points, 2,048-point k-mesh for the density of states): 16 s on 16 vCPUs (AMD EPYC)."]}}